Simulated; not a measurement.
{"formula": "K3Na2TcO6", "space_group": "C2/m", "property": "relaxed structure and formation energy", "method": {"name": "r²SCAN", "program": "dft", "known_error": "On oxides and halides in our tests, it missed measured formation enthalpies by 0.07 eV per atom and volumes by 1% on average. Its competing phases and elements may have used any of our builds. Put on one zero, their energies agreed within 0.13 meV per atom in nine of ten, but about one magnetic run in fifty ended in another state."}, "notes": ["A learned potential took the relaxation's first steps, and DFT finished it. No distortion of lower symmetry was looked for, except any that an order of spins or orbitals brings, so the crystal may be unstable against one.", "The hull is built from a list of measured and predicted phases of these elements, in the same method. Most of those were relaxed by a learned potential and then loosely by DFT, which in a few left the potential's cell as it was.", "In our tests the cohesive energies of 22 transition metals missed by 0.4 eV per atom on average, and a compound carries its elements' errors in proportion.", "The density takes Tc's mass number as 98.", "A label such as K1 counts that element's sites, in the structure's order.", "The formation energy is relative to bcc K, bcc Na, hcp Tc and O₂ molecules.", "Our list of phases has no other structure of this formula, so none was compared.", "Technetium has no stable isotope, so this crystal is radioactive.", "The gap in r²SCAN is typically 20 to 30% too narrow, by our tests."], "values": {"formation_energy_eV_per_atom": -1.695, "energy_above_hull_meV_per_atom": 10, "cohesive_energy_eV_per_atom": 4.03, "band_gap_eV": 1.79, "gap_is_direct": false, "least_direct_gap_eV": 1.89, "density_g_per_cm3": 3.49, "volume_Å3_per_atom": 14.18, "magnetic_order": "none", "dimensions_of_bonding": 3, "is_polar": false, "nearest_neighbours_Å": {"Tc–O": 1.89, "Na–O": 2.39, "K–O": 2.56}, "neighbours": {"K1": "6 O (4 at 2.56 and 2 at 2.95 Å)", "K2": "6 O (2 at 2.58, 2 at 2.60 and 2 at 2.89 Å)", "Na": "6 O (2 at 2.39, 2 at 2.40 and 2 at 2.42 Å)", "Tc": "6 O (2 at 1.89 and 4 at 1.90 Å) [TcO₆ octahedron]", "O1": "1 Tc at 1.89 Å, 2 Na at 2.42 Å and 3 K (2 at 2.60 and 1 at 2.95 Å)", "O2": "1 Tc at 1.90 Å, 2 Na at 2.39 and 2.40 Å and 3 K (1 at 2.56, 1 at 2.58 and 1 at 2.89 Å)"}, "shortest_distances_of_other_pairs_Å": {"K–K": 3.24, "Na–Na": 3.32, "Na–Tc": 3.35, "K–Na": 3.46, "K–Tc": 3.51}, "lowest_mixture_of_other_formulas": [{"formula": "K5TcO6", "space_group": "C2/m", "share_of_atoms": 0.6, "formation_energy_eV_per_atom": -1.678, "structure_is_from": "OQMD"}, {"formula": "Na5TcO6", "space_group": "C2/m", "share_of_atoms": 0.4, "formation_energy_eV_per_atom": -1.744, "structure_is_by_analogy": true}], "energy_above_that_mixture_meV_per_atom": 10}, "structure": {"cell": {"a": 5.811, "b": 10.015, "c": 6.151, "beta": 108.11}, "sites": [["K", "2a", 0, 0, 0], ["K", "4g", 0, 0.3236, 0], ["Na", "4h", 0, 0.1659, 0.5], ["Tc", "2d", 0, 0.5, 0.5], ["O", "4i", 0.2971, 0, 0.6889], ["O", "8j", 0.1965, 0.3655, 0.6842]], "relaxed_in": "r²SCAN", "before_relaxation": {"source": "a calculated one from the Alexandria database", "space_group": "C2/m", "cell": {"a": 5.935, "b": 10.232, "c": 6.233, "beta": 108.51}, "sites": [["K", "2a", 0, 0, 0], ["K", "4g", 0, 0.3262, 0], ["Na", "4h", 0, 0.1662, 0.5], ["Tc", "2d", 0, 0.5, 0.5], ["O", "4i", 0.2977, 0, 0.6879], ["O", "8j", 0.1965, 0.3659, 0.6862]]}}, "notes_on_the_results": {"notes": ["Through its 6 O, Na shares edges with 3 Na and 3 Tc. Through its 6 O, Tc shares edges with 6 Na. That count leaves out K.", "No moments survive from a start with parallel spins.", "The band gap is indirect, from the zone-boundary point k = (0, 1, 0.5) to the zone-boundary point k = (0, 1, 0). The least direct gap lies at the zone-boundary point k = (0.5, 0.5, −0.5). Here k is in the reciprocal axes of the conventional cell."]}, "run_times": {"relaxation_and_ground_state": ["The learned potential PET-MAD, first guess at the structure, which DFT may not use (12 atoms): 18 s on 4 vCPUs (AMD EPYC).", "r²SCAN single point, 2 runs (12 atoms): 16 s (63 k-points, spin-polarised) and 27 s (240 k-points) on 4 vCPUs (Intel Xeon).", "r²SCAN relaxation (12 atoms, 63 k-points, 5 steps): 18 s on 4 vCPUs (Intel Xeon).", "r²SCAN single point with band energies (12 atoms, 63 k-points, bands at 95 k-points): 11 s on 16 vCPUs (Intel Xeon).", "r²SCAN single point with band energies (12 atoms, 63 k-points, bands at 17 k-points): 13 s on 4 vCPUs (Intel Xeon).", "Together these used 9.1 vCPU-minutes."]}}